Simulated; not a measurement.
{"formula": "Pd5GeBi", "space_group": "P4/mmm", "property": "Bader charges", "method": {"name": "r²SCAN, with Bader's analysis of the density", "program": "our DFT code", "known_error": "In our tests on over 100 crystals, our DFT code's and VASP's mean charges of an element differed by 0.01 e in the median, and by about 0.3 e at most, in perchlorates, where our DFT code's match a calculation with all the electrons."}, "notes": ["Sites are numbered by element in the order of the structure's list, and are given only where an element's atoms differ by 0.05 e or more.", "A Bader charge is not an oxidation state: in a salt it's usually smaller, and in an alloy it also counts how the atoms share the space.", "Our own script averages the atoms' charges, and gives any maximum of the density on a bond between two like atoms of a non-metal or metalloid to those atoms.", "Electrons between the atoms, as in an electride, count as an atom's unless the density has a maximum there.", "The values leave out spin–orbit coupling."], "values": {"mean_charges_e": {"Pd": -0.23, "Ge": 0.52, "Bi": 0.61}, "charges_of_unlike_sites_e": {"Pd1": -0.27, "Pd2": -0.21}, "mean_basin_volumes_Å3": {"Pd": 17.2, "Ge": 12.6, "Bi": 19.2}}, "structure": {"cell": {"a": 4.05, "c": 7.18}, "sites": [["Pd", "1a", 0, 0, 0], ["Pd", "4i", 0, 0.5, 0.2963], ["Ge", "1b", 0, 0, 0.5], ["Bi", "1c", 0.5, 0.5, 0]], "relaxed_in": "r²SCAN", "starting_structure": "a calculated one, made by putting other elements into a structure from the Materials Project or the Crystallography Open Database and relaxing it with the learned potential PET-OMat"}, "ground_state": {"method": "r²SCAN", "program": "our DFT code", "energy_above_hull_meV_per_atom": 0, "magnetic_order": "none"}, "run_times": {"this_property": ["Our DFT code, r²SCAN single point with Bader charges (7 atoms, 720 k-points): 20 s on 4 vCPUs (AMD EPYC)."]}}